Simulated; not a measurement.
{"formula": "CaLaRh2Al4", "space_group": "Amm2", "property": "orbital make-up of the electronic states", "method": {"name": "r²SCAN, with Löwdin's projections of the states", "program": "our DFT code", "known_error": "In our tests on 61 crystals, our DFT code and VASP agreed within 0.05 eV on a centre and 1 point on a share nine times in ten, but another choice of orbitals often changes a share by 10 to 60% of itself, and typically moves a centre by 0.1 eV, or by 0.3 for an early metal's d and 0.7 for a metal's p."}, "notes": ["Our DFT code projects the states on free atoms' orbitals, made orthogonal by Löwdin's method, and our own script averages over energy, so counts and shares are approximate.", "A shell's centre is the mean energy of the middle 80% of its filled states, over all its element's atoms, and its marks are the means around their 10% and 90% points. Its count includes its share of the bonds, so a formally empty shell has one too.", "Energies are from the Fermi level, and states are counted down to −12 eV, or −17 for La 5d and Al 3p. A shell may have gaps between its marks, so its centre is a mean and needn't be a level. Weight in a distant band can pull a mark far out, and the centre too.", "Densities of states are of both spins, and are converged to about 5%, except beside narrow peaks and in dips. Those at the Fermi level are averaged over about 0.1 eV, so beside a steep edge they take in its tail.", "The rest of the states lies in shells that aren't named, such as most elements' outer s, or in no orbital, as between the atoms. Most metals' empty p shells aren't projected on, so their neighbours' counts and shares take in part of that weight.", "The empty d shell of Ca is projected on for the shares, and not for the counts.", "The d shells of Ca and La are wide enough to take in part of the neighbours' states, so their weight in the filled states and at the Fermi level can be too high.", "The f shell of La is empty in the free atom, so its count is mixed in from other states, and its weight in the filled states and at the Fermi level depends much on the projection."], "values": {"filled_shells": {"La 5d": {"electrons_per_atom": 2.2, "centre_eV": -2.51, "lower_mark_eV": -5.8, "upper_mark_eV": -0.4}, "La 4f": {"electrons_per_atom": 0.2, "centre_eV": -1.73, "lower_mark_eV": -4.0, "upper_mark_eV": -0.3}, "Rh 4d": {"electrons_per_atom": 8.5, "centre_eV": -2.79, "lower_mark_eV": -4.4, "upper_mark_eV": -1.4}, "Al 3p": {"electrons_per_atom": 2.2, "centre_eV": -2.76, "lower_mark_eV": -6.1, "upper_mark_eV": -0.5}}, "states_at_the_fermi_level_per_eV_per_atom": 0.4, "mean_states_per_eV_per_atom_in_ranges_from_the_fermi_level": {"−1.5 to 0 eV": 0.56, "−0.3 to 0 eV": 0.42, "0 to 0.3 eV": 0.42, "0 to 1.5 eV": 0.4}, "shares_at_the_fermi_level_percent": {"Al 3p": 42, "Rh 4d": 19, "La 5d": 16, "Ca 3d": 8, "La 4f": 2, "the rest": 14}, "states_at_the_fermi_level_per_eV_per_atom_of_its_element": {"Ca 3d": 0.24, "La 5d": 0.52, "La 4f": 0.064, "Rh 4d": 0.3, "Al 3p": 0.34}}, "structure": {"cell": {"a": 7.333, "b": 4.221, "c": 10.398}, "sites": [["Ca", "2a", 0, 0, 0], ["La", "2b", 0.5, 0, 0.1072], ["Rh", "2a", 0, 0, 0.2709], ["Rh", "2b", 0.5, 0, 0.8427], ["Al", "4c", 0.1868, 0, 0.7252], ["Al", "4c", 0.3024, 0, 0.385]], "relaxed_in": "r²SCAN", "starting_structure": "a calculated one from the Open Quantum Materials Database"}, "ground_state": {"method": "r²SCAN", "program": "our DFT code", "energy_above_hull_meV_per_atom": 6, "magnetic_order": "none"}, "notes_on_the_results": {"notes": ["Within 1.5 eV of the Fermi level the density of states, per eV and atom and averaged over about 0.1 eV, is highest (0.79) at −1.15 eV. Within 1.5 eV of the Fermi level it is lowest (0.18) at +1.35 eV."]}, "run_times": {"this_property": ["Our DFT code, r²SCAN single point with density of states, 2 runs (8 atoms, 405 k-points, 2,601-point k-mesh for the density of states): 30 to 32 s each on 16 vCPUs (AMD EPYC).", "Of these, the runs added for the analysis of the shells (methods run: r²SCAN) used 8.5 vCPU-minutes.", "Of these, the runs added for the analysis of the Fermi level (methods run: r²SCAN) used 8.0 vCPU-minutes.", "A calculation may also rest on runs that weren't added for it."]}}